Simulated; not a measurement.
{"material": "amorphous Al₁O₁.₀₉N₀.₂₇ on InGaAs₂", "family": "amorphous insulators on silicon, germanium and other cubic channels", "design": {"channel": "InGaAs2", "host": "Al", "guest": null, "share": 0.4, "nitrogen": 0.2}, "what": "one periodic stack of amorphous Al₁O₁.₀₉N₀.₂₇ and InGaAs₂(001), with two interfaces", "formula": "Al75Ga24In24As40N23O90", "method": "A stack is periodic, with two abrupt interfaces on InGaAs₂(001), and has no native oxide, interlayer, hydrogen or fixed charge. Both of the channel's faces end in Ga and In. The insulator has just enough extra anions to take the electrons of the faces' cut bonds. The channel is an unstrained, ordered cell of eight atoms, and not a random alloy. The insulator was melted and quenched between the faces by the learned potential PET-MAD, with every mass set to 25 u, under restraints that keep the channel whole, its back bonds free of anions, the anions apart and the film unpolarised. Then r²SCAN relaxed it for up to about eight steps at one k-point, with the channel's inner planes held, and lined up the two sides by the potentials at their atoms. The insulator's edges are medians over 6 cells of the glass alone, which PET-MAD quenched and r²SCAN relaxed. They are from PBE0 with 1/ε∞ of exact exchange, in one snapshot of PET-MAD's zero-point and 300 K vibrations. The channel's edges are HSE06's at r²SCAN's lattice, with the valence edge raised as spin–orbit coupling raises r²SCAN's. The code is our DFT code, but for the channel's lattice and spin–orbit shift and the glass's ε∞, which are VASP's.", "check_against_measurements": {"summary": "This method failed its check, against internal photoemission from one group on 12 channels and photoemission from seven groups on silicon. Between channels, a change in the insulator's conduction edge over the channel's valence edge was 0.68 eV off (root mean square), where 0.5 was allowed and predicting no change gives 0.70. A change of insulator was 0.69 eV off for electrons, against 0.64, and 0.87 for holes, against 0.92. Without silica, both were about twice as far off as predicting no change. Against internal photoemission, the conduction edges of insulators other than silica lay 0.5 eV too low on silicon, on average, and 0.5 eV too high on germanium. Barriers for holes were 0.7 eV too high on average, and Al₂O₃'s and HfO₂'s on silicon 0.9 to 2.3 eV too high. Nine of the alloy channels weren't compared, SiGe among them. The channel's gap, which the barrier for electrons subtracts, is unchecked, as are the density, the permittivity and the bonds.", "properties": {}}, "caveats": ["The potential feels no long-range field, and it sets where the ions near the interface end up, and so the interface's dipole. Melting eight pairs again in r²SCAN moved their mean barriers by up to 0.7 eV, and the standard errors leave that out.", "A stack has a gap if r²SCAN gives it over 0.3 eV at its one k-point. The others are averaged in, and the mean is unsound if they are the majority.", "By our own rule, a cell is partly crystallised if its cations' strongest Bragg peak is over half a perfect crystal's. Glassy ones have 0.15 to 0.4 of it, and some lie between.", "The hybrid's gaps of these glasses can miss those of real films by about 2 eV either way. Silica's is 9.9 eV against a measured 8.9 (Afanas'ev and Stesmans, 2000)."], "against_photoemission": "This very pair wasn't compared. In the check's Al₂O₃ on InGaAs₂, the insulator's conduction edge over the channel's valence edge is 0.27 eV below one group's measured value, and the barrier for holes is 1.33 eV above what follows from that group's gap of the insulator. Nitrogen moves the valence edge, and this design may miss by another amount.", "this_stack": {"electron_barrier_ev": 2.695, "hole_barrier_ev": 2.707, "r2scan_gap_at_one_k_point_ev": 0.987}, "mean_of_all_stacks": {"electron_barrier_ev": 2.731, "hole_barrier_ev": 2.672, "percent_with_a_gap": 90.0}, "partly_crystallised": false, "strongest_bragg_peak_of_the_cations": 0.158, "mean_atom_of_the_channel_faces": {"bonds_to_insulator_anions": 2.312, "bonds_to_insulator_cations": 0.562, "bonds_along_the_face": 0.0, "share_with_under_four_bonds": 0.062}, "largest_force_left_ev_angstrom": 0.287, "quench_ps": 13.8, "structure_from_learned_potential": {"lattice_angstrom": [[11.782, 0.0, 0.0], [0.0, 11.782, 0.0], [0.0, 0.0, 31.91]], "sites_fractional": [["Ga", 0.0246, 0.0454, 0.4444], ["In", 0.253, 0.252, 0.4487], ["Ga", 0.0145, 0.5008, 0.4664], ["In", 0.1747, 0.7391, 0.4746], ["Ga", 0.5565, 0.0373, 0.4563], ["In", 0.6961, 0.2181, 0.4577], ["Ga", 0.477, 0.5062, 0.4575], ["In", 0.7768, 0.7522, 0.47], ["As", 0.114, 0.3863, 0.4122], ["As", 0.4081, 0.1268, 0.414], ["As", 0.1037, 0.8666, 0.4137], ["As", 0.37, 0.654, 0.4217], ["As", 0.6125, 0.3881, 0.4157], ["As", 0.8727, 0.1469, 0.411], ["As", 0.6257, 0.8653, 0.4199], ["As", 0.8873, 0.6193, 0.4182], ["Ga", 0.0026, 0.2572, 0.3675], ["In", 0.2468, 0.0079, 0.3771], ["Ga", 0.9935, 0.7416, 0.3691], ["In", 0.2583, 0.5119, 0.3713], ["Ga", 0.5068, 0.2583, 0.368], ["In", 0.75, 0.9973, 0.37], ["Ga", 0.4987, 0.7551, 0.3712], ["In", 0.7544, 0.5028, 0.3698], ["As", 0.1151, 0.125, 0.3231], ["As", 0.385, 0.375, 0.3231], ["As", 0.1151, 0.625, 0.3231], ["As", 0.385, 0.875, 0.3231], ["As", 0.6151, 0.125, 0.3231], ["As", 0.885, 0.375, 0.3231], ["As", 0.6151, 0.625, 0.3231], ["As", 0.885, 0.875, 0.3231], ["Ga", 0.0, 0.0, 0.2769], ["In", 0.25, 0.25, 0.2769], ["Ga", 0.0, 0.5, 0.2769], ["In", 0.25, 0.75, 0.2769], ["Ga", 0.5, 0.0, 0.2769], ["In", 0.75, 0.25, 0.2769], ["Ga", 0.5, 0.5, 0.2769], ["In", 0.75, 0.75, 0.2769], ["As", 0.1151, 0.375, 0.2308], ["As", 0.385, 0.125, 0.2308], ["As", 0.1151, 0.875, 0.2308], ["As", 0.385, 0.625, 0.2308], ["As", 0.6151, 0.375, 0.2308], ["As", 0.885, 0.125, 0.2308], ["As", 0.6151, 0.875, 0.2308], ["As", 0.885, 0.625, 0.2308], ["Ga", 0.0, 0.25, 0.1846], ["In", 0.25, 0.0, 0.1846], ["Ga", 0.0, 0.75, 0.1846], ["In", 0.25, 0.5, 0.1846], ["Ga", 0.5, 0.25, 0.1846], ["In", 0.75, 0.0, 0.1846], ["Ga", 0.5, 0.75, 0.1846], ["In", 0.75, 0.5, 0.1846], ["As", 0.1151, 0.125, 0.1385], ["As", 0.385, 0.375, 0.1385], ["As", 0.1151, 0.625, 0.1385], ["As", 0.385, 0.875, 0.1385], ["As", 0.6151, 0.125, 0.1385], ["As", 0.885, 0.375, 0.1385], ["As", 0.6151, 0.625, 0.1385], ["As", 0.885, 0.875, 0.1385], ["Ga", 0.9928, 0.0078, 0.0914], ["In", 0.2428, 0.2563, 0.0908], ["Ga", 0.9997, 0.509, 0.0917], ["In", 0.2469, 0.7519, 0.0918], ["Ga", 0.4973, 0.0042, 0.093], ["In", 0.7549, 0.2452, 0.0925], ["Ga", 0.499, 0.5023, 0.0948], ["In", 0.7456, 0.7591, 0.0895], ["As", 0.1123, 0.3912, 0.0426], ["As", 0.3898, 0.1338, 0.0466], ["As", 0.1168, 0.8919, 0.0489], ["As", 0.3916, 0.6285, 0.0481], ["As", 0.6183, 0.3777, 0.0526], ["As", 0.8749, 0.1321, 0.0367], ["As", 0.6085, 0.8925, 0.0423], ["As", 0.896, 0.6449, 0.0433], ["Ga", 0.9566, 0.304, 0.9991], ["In", 0.249, 0.0208, 0.0003], ["Ga", 0.0089, 0.7838, 0.9966], ["In", 0.2891, 0.4828, 0.9996], ["Ga", 0.5122, 0.2575, 0.0026], ["In", 0.7146, 0.0266, 0.9875], ["Ga", 0.4658, 0.7861, 0.0017], ["In", 0.7388, 0.5219, 0.011], ["O", 0.4667, 0.2777, 0.8049], ["O", 0.9552, 0.8519, 0.8013], ["N", 0.1292, 0.0259, 0.8067], ["O", 0.0443, 0.9082, 0.6413], ["O", 0.0362, 0.5593, 0.6739], ["Al", 0.8042, 0.0892, 0.7142], ["O", 0.539, 0.9247, 0.7844], ["O", 0.1234, 0.1743, 0.8806], ["O", 0.9264, 0.1732, 0.8267], ["O", 0.3963, 0.0338, 0.6714], ["Al", 0.5449, 0.5277, 0.6285], ["O", 0.0773, 0.474, 0.7836], ["O", 0.4753, 0.7873, 0.6745], ["Al", 0.7014, 0.2877, 0.7107], ["Al", 0.2837, 0.0449, 0.7067], ["Al", 0.1297, 0.4433, 0.6779], ["Al", 0.4153, 0.4054, 0.836], ["O", 0.7438, 0.145, 0.5166], ["Al", 0.5518, 0.2968, 0.5945], ["Al", 0.8106, 0.827, 0.933], ["O", 0.793, 0.1866, 0.8976], ["O", 0.547, 0.583, 0.6776], ["Al", 0.4281, 0.9269, 0.8182], ["Al", 0.0437, 0.7121, 0.8946], ["O", 0.7431, 0.7882, 0.8014], ["Al", 0.4706, 0.2834, 0.7481], ["Al", 0.3707, 0.3518, 0.5222], ["O", 0.26, 0.1877, 0.9545], ["Al", 0.9923, 0.1086, 0.554], ["Al", 0.7639, 0.7516, 0.5616], ["Al", 0.6795, 0.4253, 0.8083], ["N", 0.9531, 0.0619, 0.7051], ["Al", 0.2726, 0.7857, 0.7514], ["O", 0.2196, 0.4365, 0.636], ["O", 0.2035, 0.2555, 0.8032], ["O", 0.9902, 0.589, 0.8382], ["Al", 0.039, 0.0841, 0.8466], ["O", 0.2592, 0.2453, 0.5148], ["Al", 0.7822, 0.4165, 0.9257], ["N", 0.2526, 0.8859, 0.6153], ["O", 0.4691, 0.8945, 0.6083], ["O", 0.1281, 0.7724, 0.7678], ["Al", 0.3597, 0.9009, 0.5728], ["N", 0.6704, 0.7838, 0.604], ["Al", 0.7005, 0.0083, 0.5347], ["O", 0.045, 0.2574, 0.744], ["Al", 0.252, 0.7732, 0.9492], ["Al", 0.1411, 0.5201, 0.8311], ["N", 0.457, 0.4305, 0.7351], ["O", 0.117, 0.3997, 0.8639], ["N", 0.9006, 0.4642, 0.5972], ["O", 0.6843, 0.4033, 0.7535], ["Al", 0.3697, 0.8882, 0.6584], ["Al", 0.9796, 0.7545, 0.7603], ["O", 0.1019, 0.0407, 0.9584], ["O", 0.7995, 0.2129, 0.7468], ["N", 0.9665, 0.9883, 0.8835], ["Al", 0.4467, 0.1813, 0.8472], ["Al", 0.8441, 0.2878, 0.8518], ["Al", 0.8481, 0.843, 0.8394], ["Al", 0.5321, 0.7635, 0.6217], ["N", 0.4371, 0.5019, 0.893], ["Al", 0.4906, 0.6819, 0.7148], ["O", 0.8393, 0.396, 0.9764], ["Al", 0.934, 0.8669, 0.6077], ["N", 0.1143, 0.6322, 0.5879], ["O", 0.6962, 0.4176, 0.6754], ["Al", 0.4849, 0.1169, 0.5561], ["N", 0.0969, 0.7913, 0.9434], ["O", 0.5334, 0.1553, 0.6165], ["O", 0.1303, 0.8193, 0.538], ["O", 0.7019, 0.3164, 0.843], ["Al", 0.5242, 0.1054, 0.6741], ["Al", 0.6212, 0.9853, 0.8795], ["O", 0.9586, 0.7846, 0.7069], ["O", 0.1263, 0.7939, 0.8559], ["Al", 0.8272, 0.0443, 0.8878], ["N", 0.3547, 0.6619, 0.7407], ["O", 0.5229, 0.5555, 0.516], ["N", 0.1054, 0.5897, 0.5043], ["Al", 0.0265, 0.9335, 0.9326], ["O", 0.8912, 0.3683, 0.8026], ["Al", 0.9598, 0.3848, 0.5547], ["O", 0.7101, 0.3828, 0.5206], ["O", 0.9412, 0.4099, 0.5018], ["Al", 0.7012, 0.917, 0.6282], ["O", 0.2821, 0.6272, 0.9549], ["Al", 0.1681, 0.5157, 0.5541], ["O", 0.7542, 0.9739, 0.7421], ["Al", 0.7444, 0.6537, 0.7768], ["O", 0.5644, 0.129, 0.878], ["O", 0.5002, 0.9102, 0.8686], ["Al", 0.9198, 0.2408, 0.7753], ["Al", 0.5159, 0.5969, 0.8568], ["O", 0.6608, 0.5072, 0.5948], ["Al", 0.1996, 0.7616, 0.5833], ["O", 0.2886, 0.2598, 0.6001], ["N", 0.5615, 0.2091, 0.7125], ["O", 0.701, 0.2701, 0.5962], ["O", 0.7718, 0.5514, 0.8191], ["Al", 0.1225, 0.1735, 0.936], ["O", 0.5992, 0.5466, 0.9677], ["Al", 0.1482, 0.3527, 0.7652], ["O", 0.9946, 0.04, 0.502], ["O", 0.1706, 0.0883, 0.6745], ["O", 0.9589, 0.7786, 0.4945], ["O", 0.7429, 0.9719, 0.8419], ["Al", 0.5976, 0.4881, 0.7191], ["Al", 0.9687, 0.5974, 0.6149], ["O", 0.7666, 0.1882, 0.6714], ["O", 0.8375, 0.9012, 0.6482], ["O", 0.7578, 0.5562, 0.9112], ["Al", 0.5236, 0.4468, 0.9376], ["O", 0.2156, 0.609, 0.868], ["O", 0.9137, 0.2374, 0.5579], ["Al", 0.3345, 0.5099, 0.7498], ["Al", 0.2489, 0.1108, 0.7938], ["O", 0.2844, 0.8933, 0.7118], ["Al", 0.6489, 0.2121, 0.9136], ["Al", 0.0414, 0.4212, 0.9121], ["Al", 0.6835, 0.9216, 0.7836], ["Al", 0.1067, 0.8771, 0.8102], ["O", 0.2212, 0.4229, 0.9329], ["O", 0.3022, 0.8459, 0.8056], ["N", 0.4831, 0.2671, 0.5456], ["Al", 0.6663, 0.5164, 0.5369], ["O", 0.0346, 0.2931, 0.9469], ["N", 0.3528, 0.2843, 0.8748], ["N", 0.9136, 0.732, 0.5813], ["O", 0.0725, 0.2985, 0.6628], ["O", 0.3119, 0.1405, 0.7455], ["Al", 0.0242, 0.7017, 0.5395], ["N", 0.891, 0.6225, 0.7542], ["N", 0.7722, 0.8785, 0.5203], ["N", 0.4258, 0.3631, 0.9704], ["Al", 0.0517, 0.1733, 0.6953], ["O", 0.8354, 0.6095, 0.6544], ["N", 0.8814, 0.7541, 0.8857], ["Al", 0.6461, 0.6604, 0.9358], ["Al", 0.2935, 0.543, 0.9095], ["Al", 0.9271, 0.9098, 0.519], ["O", 0.8956, 0.3902, 0.8898], ["O", 0.4192, 0.705, 0.8468], ["N", 0.3233, 0.4811, 0.5552], ["O", 0.5153, 0.7565, 0.9483], ["O", 0.5532, 0.0194, 0.5216], ["Al", 0.4128, 0.6118, 0.5508], ["O", 0.4744, 0.3986, 0.6237], ["O", 0.7185, 0.0304, 0.5893], ["Al", 0.921, 0.6341, 0.6973], ["Al", 0.1401, 0.2896, 0.6124], ["Al", 0.6956, 0.1397, 0.6266], ["O", 0.326, 0.8577, 0.9863], ["O", 0.0058, 0.5694, 0.9152], ["Al", 0.2514, 0.1614, 0.5597], ["Al", 0.1489, 0.0058, 0.6264], ["O", 0.2145, 0.4276, 0.7241], ["O", 0.6423, 0.3581, 0.9232], ["O", 0.3193, 0.8085, 0.9019], ["Al", 0.2049, 0.2819, 0.8567], ["O", 0.7421, 0.7346, 0.9656], ["O", 0.6204, 0.6355, 0.746], ["O", 0.6395, 0.0158, 0.6622], ["O", 0.2934, 0.4707, 0.8065], ["Al", 0.9497, 0.9221, 0.685], ["O", 0.1059, 0.379, 0.5675], ["O", 0.5446, 0.4882, 0.8216], ["O", 0.9387, 0.9744, 0.5701], ["O", 0.737, 0.6428, 0.524], ["O", 0.4703, 0.6354, 0.6016], ["Al", 0.8707, 0.593, 0.8769], ["Al", 0.929, 0.5126, 0.7943], ["Al", 0.3256, 0.3051, 0.9321], ["O", 0.3413, 0.7525, 0.5514], ["N", 0.1184, 0.1276, 0.5876], ["Al", 0.7669, 0.2671, 0.5466], ["Al", 0.3335, 0.4027, 0.6059], ["O", 0.3708, 0.0672, 0.8254], ["O", 0.3501, 0.0462, 0.5564], ["O", 0.608, 0.1673, 0.966], ["O", 0.6022, 0.6943, 0.8837], ["Al", 0.7795, 0.4796, 0.632], ["N", 0.7247, 0.9644, 0.9228], ["Al", 0.471, 0.7816, 0.8954], ["O", 0.9119, 0.8915, 0.9675], ["O", 0.3748, 0.3949, 0.4702], ["O", 0.1633, 0.1026, 0.4341], ["Al", 0.2741, 0.7498, 0.8525]]}, "structure_after_r2scan": {"lattice_angstrom": [[11.782, 0.0, 0.0], [0.0, 11.782, 0.0], [0.0, 0.0, 31.91]], "sites_fractional": [["Ga", 0.0276, 0.0265, 0.4442], ["In", 0.2527, 0.2367, 0.4488], ["Ga", 0.0113, 0.4755, 0.4635], ["In", 0.1628, 0.7137, 0.4749], ["Ga", 0.529, 0.9957, 0.4588], ["In", 0.7778, 0.2789, 0.4636], ["Ga", 0.4747, 0.4877, 0.4586], ["In", 0.7758, 0.7256, 0.4689], ["As", 0.1184, 0.3728, 0.4107], ["As", 0.4156, 0.1175, 0.4157], ["As", 0.1061, 0.8509, 0.4141], ["As", 0.3709, 0.6435, 0.4246], ["As", 0.6186, 0.3779, 0.418], ["As", 0.8788, 0.1376, 0.4119], ["As", 0.6278, 0.8508, 0.4192], ["As", 0.888, 0.6038, 0.4161], ["Ga", 0.0008, 0.2517, 0.3664], ["In", 0.2469, 0.9996, 0.3772], ["Ga", 0.9903, 0.7366, 0.3684], ["In", 0.2574, 0.51, 0.3715], ["Ga", 0.5109, 0.2539, 0.369], ["In", 0.745, 0.9956, 0.3705], ["Ga", 0.4932, 0.7482, 0.3707], ["In", 0.7469, 0.4972, 0.3684], ["As", 0.1151, 0.125, 0.3231], ["As", 0.385, 0.375, 0.3231], ["As", 0.1151, 0.625, 0.3231], ["As", 0.385, 0.875, 0.3231], ["As", 0.6151, 0.125, 0.3231], ["As", 0.885, 0.375, 0.3231], ["As", 0.6151, 0.625, 0.3231], ["As", 0.885, 0.875, 0.3231], ["Ga", 0.0, 0.0, 0.2769], ["In", 0.25, 0.25, 0.2769], ["Ga", 0.0, 0.5, 0.2769], ["In", 0.25, 0.75, 0.2769], ["Ga", 0.5, 0.0, 0.2769], ["In", 0.75, 0.25, 0.2769], ["Ga", 0.5, 0.5, 0.2769], ["In", 0.75, 0.75, 0.2769], ["As", 0.1151, 0.375, 0.2308], ["As", 0.385, 0.125, 0.2308], ["As", 0.1151, 0.875, 0.2308], ["As", 0.385, 0.625, 0.2308], ["As", 0.6151, 0.375, 0.2308], ["As", 0.885, 0.125, 0.2308], ["As", 0.6151, 0.875, 0.2308], ["As", 0.885, 0.625, 0.2308], ["Ga", 0.0, 0.25, 0.1846], ["In", 0.25, 0.0, 0.1846], ["Ga", 0.0, 0.75, 0.1846], ["In", 0.25, 0.5, 0.1846], ["Ga", 0.5, 0.25, 0.1846], ["In", 0.75, 0.0, 0.1846], ["Ga", 0.5, 0.75, 0.1846], ["In", 0.75, 0.5, 0.1846], ["As", 0.1151, 0.125, 0.1385], ["As", 0.385, 0.375, 0.1385], ["As", 0.1151, 0.625, 0.1385], ["As", 0.385, 0.875, 0.1385], ["As", 0.6151, 0.125, 0.1385], ["As", 0.885, 0.375, 0.1385], ["As", 0.6151, 0.625, 0.1385], ["As", 0.885, 0.875, 0.1385], ["Ga", 0.9934, 0.0055, 0.0909], ["In", 0.2465, 0.2517, 0.0907], ["Ga", 0.0029, 0.5037, 0.092], ["In", 0.2507, 0.7478, 0.0921], ["Ga", 0.5001, 0.9999, 0.0926], ["In", 0.7553, 0.2436, 0.0919], ["Ga", 0.5017, 0.4985, 0.0939], ["In", 0.7476, 0.7564, 0.0894], ["As", 0.1118, 0.3821, 0.0426], ["As", 0.3916, 0.1262, 0.0461], ["As", 0.1196, 0.8872, 0.0496], ["As", 0.391, 0.622, 0.0471], ["As", 0.6174, 0.3719, 0.0508], ["As", 0.8709, 0.1225, 0.0363], ["As", 0.607, 0.8849, 0.0413], ["As", 0.8986, 0.6376, 0.0446], ["Ga", 0.9547, 0.291, 0.0001], ["In", 0.2521, 0.0113, 0.9994], ["Ga", 0.0083, 0.7751, 0.9994], ["In", 0.2876, 0.4705, 0.0002], ["Ga", 0.5131, 0.2444, 0.0002], ["In", 0.7055, 0.0214, 0.9852], ["Ga", 0.4653, 0.7758, 1.0], ["In", 0.7402, 0.52, 0.0104], ["O", 0.4566, 0.2381, 0.8011], ["O", 0.9439, 0.82, 0.8021], ["N", 0.119, 0.9981, 0.8063], ["O", 0.0379, 0.8786, 0.6404], ["O", 0.0233, 0.5275, 0.6727], ["Al", 0.7997, 0.058, 0.7151], ["O", 0.5295, 0.9004, 0.784], ["O", 0.1214, 0.1525, 0.8807], ["O", 0.9215, 0.1505, 0.8279], ["O", 0.3871, 0.0011, 0.6705], ["Al", 0.5347, 0.4953, 0.6287], ["O", 0.0586, 0.4471, 0.7832], ["O", 0.4684, 0.756, 0.6732], ["Al", 0.6898, 0.2534, 0.7105], ["Al", 0.2764, 0.0152, 0.7064], ["Al", 0.1136, 0.4098, 0.6762], ["Al", 0.4007, 0.3686, 0.8247], ["O", 0.7304, 0.1207, 0.5101], ["Al", 0.5412, 0.265, 0.5964], ["Al", 0.8068, 0.8112, 0.9356], ["O", 0.7903, 0.1652, 0.8976], ["O", 0.5333, 0.5465, 0.678], ["Al", 0.4197, 0.8985, 0.8184], ["Al", 0.0378, 0.7064, 0.8983], ["O", 0.7296, 0.7581, 0.8011], ["Al", 0.4499, 0.2398, 0.7441], ["Al", 0.3704, 0.3238, 0.5224], ["O", 0.2604, 0.1718, 0.9518], ["Al", 0.9856, 0.0791, 0.5531], ["Al", 0.7587, 0.7222, 0.5599], ["Al", 0.6653, 0.3909, 0.8084], ["N", 0.9476, 0.0295, 0.7054], ["Al", 0.2618, 0.7548, 0.7508], ["O", 0.2023, 0.4032, 0.6335], ["O", 0.1927, 0.2265, 0.8024], ["O", 0.9712, 0.5602, 0.8378], ["Al", 0.0352, 0.0613, 0.8475], ["O", 0.2583, 0.2187, 0.5144], ["Al", 0.7791, 0.3998, 0.9283], ["N", 0.2451, 0.855, 0.6153], ["O", 0.4618, 0.8642, 0.6067], ["O", 0.1169, 0.7433, 0.7679], ["Al", 0.3504, 0.8704, 0.5724], ["N", 0.663, 0.7527, 0.6017], ["Al", 0.6975, 0.9832, 0.5307], ["O", 0.0342, 0.2314, 0.7439], ["Al", 0.2488, 0.7578, 0.9492], ["Al", 0.1197, 0.4969, 0.8307], ["N", 0.4393, 0.3905, 0.734], ["O", 0.1052, 0.3748, 0.8627], ["N", 0.8881, 0.4356, 0.5938], ["O", 0.6666, 0.3652, 0.7537], ["Al", 0.3607, 0.8557, 0.6582], ["Al", 0.9678, 0.7252, 0.7599], ["O", 0.0966, 0.0308, 0.9617], ["O", 0.7915, 0.1822, 0.7471], ["N", 0.9645, 0.9719, 0.8863], ["Al", 0.4365, 0.1529, 0.8464], ["Al", 0.8397, 0.2663, 0.8539], ["Al", 0.8337, 0.8103, 0.8391], ["Al", 0.5248, 0.7341, 0.6203], ["N", 0.4301, 0.4924, 0.8985], ["Al", 0.4791, 0.6497, 0.7136], ["O", 0.8387, 0.3855, 0.9786], ["Al", 0.929, 0.8376, 0.6065], ["N", 0.1063, 0.6005, 0.5877], ["O", 0.688, 0.3833, 0.6752], ["Al", 0.4793, 0.0868, 0.5565], ["N", 0.0938, 0.7826, 0.9454], ["O", 0.5232, 0.1206, 0.6151], ["O", 0.1268, 0.7882, 0.5386], ["O", 0.6902, 0.288, 0.8476], ["Al", 0.5159, 0.069, 0.6725], ["Al", 0.6147, 0.9629, 0.8801], ["O", 0.949, 0.7541, 0.706], ["O", 0.1205, 0.7674, 0.8562], ["Al", 0.8232, 0.0224, 0.8875], ["N", 0.3405, 0.6298, 0.7375], ["O", 0.5186, 0.5263, 0.518], ["N", 0.0945, 0.558, 0.5045], ["Al", 0.0212, 0.9247, 0.9361], ["O", 0.8729, 0.3401, 0.8032], ["Al", 0.9445, 0.3533, 0.5512], ["O", 0.7145, 0.3536, 0.5225], ["O", 0.926, 0.3706, 0.4943], ["Al", 0.6955, 0.8862, 0.625], ["O", 0.2654, 0.6097, 0.9554], ["Al", 0.1589, 0.4834, 0.5538], ["O", 0.7444, 0.9437, 0.742], ["Al", 0.728, 0.6239, 0.7755], ["O", 0.5577, 0.106, 0.8759], ["O", 0.4951, 0.8852, 0.8684], ["Al", 0.9104, 0.214, 0.7761], ["Al", 0.5055, 0.5662, 0.8571], ["O", 0.65, 0.4724, 0.5949], ["Al", 0.193, 0.7291, 0.5842], ["O", 0.2789, 0.2295, 0.5994], ["N", 0.5512, 0.1746, 0.7099], ["O", 0.691, 0.2383, 0.598], ["O", 0.7511, 0.518, 0.8149], ["Al", 0.1197, 0.1579, 0.936], ["O", 0.5957, 0.5343, 0.9695], ["Al", 0.1377, 0.3295, 0.7658], ["O", 0.9895, 0.0135, 0.501], ["O", 0.1638, 0.0603, 0.6743], ["O", 0.9593, 0.7509, 0.4941], ["O", 0.7363, 0.9435, 0.8418], ["Al", 0.5802, 0.4504, 0.7195], ["Al", 0.9578, 0.5662, 0.6137], ["O", 0.7593, 0.1531, 0.6718], ["O", 0.8308, 0.8731, 0.6463], ["O", 0.7597, 0.5403, 0.9143], ["Al", 0.5186, 0.4353, 0.94], ["O", 0.213, 0.5792, 0.8633], ["O", 0.9003, 0.2051, 0.5553], ["Al", 0.3194, 0.4774, 0.7453], ["Al", 0.2397, 0.0826, 0.7936], ["O", 0.2756, 0.8637, 0.7117], ["Al", 0.6442, 0.2071, 0.9046], ["Al", 0.0453, 0.403, 0.9135], ["Al", 0.6737, 0.8939, 0.7839], ["Al", 0.0956, 0.8491, 0.8103], ["O", 0.2118, 0.4043, 0.9303], ["O", 0.2939, 0.8175, 0.8042], ["N", 0.482, 0.2376, 0.5456], ["Al", 0.6616, 0.4885, 0.5382], ["O", 0.0319, 0.2768, 0.9479], ["N", 0.3489, 0.2674, 0.8715], ["N", 0.9072, 0.703, 0.5804], ["O", 0.0588, 0.2654, 0.661], ["O", 0.3083, 0.1125, 0.7451], ["Al", 0.0188, 0.6714, 0.5399], ["N", 0.8762, 0.595, 0.7531], ["N", 0.7682, 0.8503, 0.5185], ["N", 0.4184, 0.3496, 0.971], ["Al", 0.043, 0.1436, 0.6957], ["O", 0.8247, 0.5766, 0.6532], ["N", 0.8772, 0.7357, 0.888], ["Al", 0.6419, 0.6434, 0.9354], ["Al", 0.2845, 0.5276, 0.9093], ["Al", 0.9241, 0.8817, 0.5176], ["O", 0.8908, 0.373, 0.8915], ["O", 0.4163, 0.6803, 0.844], ["N", 0.3154, 0.4502, 0.5555], ["O", 0.5152, 0.7437, 0.9468], ["O", 0.5463, 0.9917, 0.5186], ["Al", 0.4048, 0.5809, 0.5516], ["O", 0.4626, 0.3665, 0.6246], ["O", 0.7101, 0.0043, 0.586], ["Al", 0.9089, 0.604, 0.6964], ["Al", 0.1287, 0.2593, 0.6105], ["Al", 0.688, 0.1059, 0.6271], ["O", 0.3261, 0.8474, 0.9838], ["O", 0.0103, 0.5548, 0.9153], ["Al", 0.2452, 0.1321, 0.5585], ["Al", 0.1423, 0.9771, 0.6262], ["O", 0.1977, 0.3972, 0.7218], ["O", 0.6379, 0.3473, 0.9243], ["O", 0.3144, 0.7772, 0.9003], ["Al", 0.198, 0.2608, 0.8555], ["O", 0.7384, 0.7151, 0.9667], ["O", 0.604, 0.6025, 0.7455], ["O", 0.6311, 0.9812, 0.6593], ["O", 0.2758, 0.4341, 0.8007], ["Al", 0.9426, 0.8914, 0.6839], ["O", 0.0916, 0.3461, 0.5637], ["O", 0.5287, 0.4523, 0.8226], ["O", 0.9325, 0.9448, 0.5688], ["O", 0.7341, 0.6115, 0.5227], ["O", 0.4627, 0.6044, 0.6021], ["Al", 0.8774, 0.5726, 0.883], ["Al", 0.9077, 0.4854, 0.7945], ["Al", 0.3236, 0.2928, 0.93], ["O", 0.3344, 0.721, 0.5517], ["N", 0.1112, 0.0979, 0.5865], ["Al", 0.7494, 0.2255, 0.5483], ["Al", 0.3225, 0.3716, 0.6063], ["O", 0.3587, 0.0376, 0.8262], ["O", 0.3441, 0.0158, 0.5551], ["O", 0.6025, 0.157, 0.961], ["O", 0.5965, 0.6652, 0.8827], ["Al", 0.7705, 0.4457, 0.6313], ["N", 0.7199, 0.9444, 0.9229], ["Al", 0.4666, 0.7537, 0.8937], ["O", 0.9071, 0.8772, 0.97], ["O", 0.3747, 0.3741, 0.4709], ["O", 0.1657, 0.0877, 0.4346], ["Al", 0.2688, 0.7205, 0.8506]]}, "definitions": "The barrier for holes is the channel's valence edge less the insulator's, and that for electrons is the insulator's conduction edge less the channel's. By our own rule, the glass's valence edge passes over one filled level for every 20 anions, which in oxides usually puts it 0.2 to 0.7 eV under the highest, and with nitrogen can put it further. Its conduction edge passes over up to as many empty levels that are spread over fewer than ten atoms.", "run_times": ["r²SCAN and HSE06 on the channel's crystal in our DFT code (8 atoms): 279 s on 16 vCPUs (AMD EPYC).", "melt, quench and vibrations of the glass with PET-MAD, 6 runs (130 atoms): 1,934 to 3,005 s each on 4 vCPUs (AMD EPYC).", "r²SCAN relaxation of the glass in our DFT code, 6 runs (130 atoms): 76 to 394 s each on 16 vCPUs (AMD EPYC, Intel Xeon).", "levels of the glass in our DFT code, once with HSE06 and twice with dielectric-dependent PBE0, 6 runs (130 atoms): 138 to 437 s each on 16 vCPUs (AMD EPYC, Intel Xeon).", "melt and quench of the insulator on the channel with PET-MAD, 10 runs (276 atoms): 1,224 to 3,676 s each on 16 vCPUs (AMD EPYC).", "r²SCAN relaxation of the stack in our DFT code, 10 runs (276 atoms): 191 to 1,202 s each on 16 vCPUs (AMD EPYC, Intel Xeon)."]}